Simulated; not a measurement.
{"subject": "Diffusion of one Cu adatom on Al(110)", "series": ["Adatoms on Al(110), in which the adatom changes", "Cu adatoms on metals' fcc (110) faces, in which the substrate's metal changes"], "substrate": "The cell has Al₈₄ and one adatom, in 11.28 × 11.97 Å at 90°, and is 24.0 Å high. It was cut from the fcc crystal (a = 3.990 Å in r²SCAN+rVV10), with close-packed rows along x, and its lowest 36 atoms are held. The clean slab was relaxed in each semilocal method, also from one random shake, which found nothing lower by over 0.02 eV. No other reconstruction was tried, whatever the real face does.", "method": {"r²SCAN+rVV10": "Plane-wave PAW in the DFT code, with a cutoff of 450 eV (the middle of a smooth one), 3 × 3 k-points centred on Γ, Gaussian smearing of 0.15 eV extrapolated to zero, and a dipole correction. Sites and saddles were run without spin, unless a test of each found a lower magnetic state. Each site and saddle is converged to 0.03 eV/Å on DFT's own forces, and each saddle's DFT curvature along its path is negative or nearly zero, unless a doubt says otherwise. Forces had an SCF tolerance of 1e-6 eV an atom, which is looser than the default. Each energy had the default, and the program's search for lower electronic states.", "PBEsol": "Converged in the same way at its own lattice constant (+0.6%), with a cutoff of 420 eV. Its points began at r²SCAN+rVV10's, and it had no search of its own for other sites or paths.", "RPBE": "Converged in the same way at its own lattice constant (+1.9%), with a cutoff of 420 eV. Its points began at r²SCAN+rVV10's, and it had no search of its own for other sites or paths.", "search": "The learned potential PET-MAD-S v1.6.0 and then PET-OMAD-S v1.0.0, corrected to this case's 19 r²SCAN+rVV10 points, proposed the structures. From 7 unlike places it found 1 site and traced 2 paths between sites, and 2 exchanges with one surface atom, of which DFT followed the lowest if it came within about 0.6 eV of the hops. Every energy here is DFT's, but which sites a saddle joins, and the stability of each point in other directions, rest on that corrected potential.", "left_out": "The energies have no zero-point or thermal part, and no spin–orbit coupling. The cell is neutral, and the surface has no defects but those named."}, "known_errors": ["Against 87 measured barriers on flat faces, mostly of metals, r²SCAN+rVV10's median error is 26% (0.08 eV), more often too high than too low, which misses our mark of 20%. Between cases that share an adatom or a substrate and differ by over 0.1 eV, it has the right order in 169 of 186 pairs, with a mean error of 47% of the mean difference. The measurements have errors too, and those of different laboratories sometimes differ severalfold. On the 67 that all three have, the median errors are 25% in r²SCAN+rVV10, 26% in PBEsol and 19% in RPBE.", "Against 26 measured adsorption energies of metal atoms, nearly all on metals, r²SCAN+rVV10's median error is 26% (0.53 eV; always guessing the measured median gives 15%), and it binds too strongly in 21. That misses our mark of 10%.", "A harder search from other starts, begun on another potential, was made for 24 random cases of this sort. It changed none of 31 barriers by over 0.03 eV, and 2 more had a value in only one of the searches. Rearranged structures are only met by chance, and it met one over 0.1 eV below the usual search's lowest in 1 of those cases. In one its lowest site was 1.6 eV (20%) higher.", "In 15 random cases on flat metals, two more layers with a finer k-mesh and more vacuum changed barriers by a mean of 0.01 eV (2% of their mean size) and at most 0.03 eV, and adsorption energies by a mean of 0.04 eV (1% or less of their mean size) and at most 0.14 eV. In 1 case the larger cell gave no barrier. In one more the two cells' lowest sites were unlike structures, 2.8 eV apart.", "In 11 random cases on flat metals, a wider cell changed barriers by a mean of 0.01 eV (3% of their mean size) and at most 0.07 eV, and adsorption energies by a mean of 0.04 eV (1% of their mean size) and at most 0.11 eV. In one more the two cells' lowest sites were unlike structures, 1.1 eV apart."], "meanings": "An adsorption energy is from the clean slab and the free atom, and is negative where the atom binds. A barrier for hopping is the highest saddle on the lowest route that was found from the adatom's lowest site to a copy of it, less that site's energy. A structure counts as rearranged, and not as a site, if an atom of the slab has left its place, or if the adatom lies over 2 Å below where it would touch the slab from above (by covalent radii). In an exchange the adatom takes a surface atom's place, and that atom becomes the adatom. Its barrier also counts from the lowest site.", "doubts": ["Some of these results are doubtful; see the notes after them."], "energies_eV": {"barrier for hopping, in the easiest direction": {"r²SCAN+rVV10": 0.579, "PBEsol": 0.527, "RPBE": 0.483}, "barrier for hopping, in any other direction": {"r²SCAN+rVV10": 1.336, "PBEsol": 1.204, "RPBE": 1.037}, "barrier for exchange with a surface atom": {"r²SCAN+rVV10": 0.495, "PBEsol": 0.446, "RPBE": 0.446}, "adsorption energy": {"r²SCAN+rVV10": -4.027, "PBEsol": -4.066, "RPBE": -3.191}, "adsorption energy in the rearranged structure": {"r²SCAN+rVV10": -4.195}}, "agreement_between_methods": ["The barrier for hopping spans 0.096 eV among these 3 methods, or 18% of their mean size.", "The adsorption energy spans 0.875 eV among these 3 methods, or 23% of their mean size.", "Of the easiest hop and exchange, exchange is lower in r²SCAN+rVV10, PBEsol and RPBE.", "They agree on the sign of each energy that more than one of them gives."], "rates_per_second": {"about": "At 25, 100, 250 and 400 °C, for crossing one copy of that saddle from the site that its barrier counts from, by transition-state theory with no tunnelling or recrossing. Every method takes r²SCAN+rVV10's prefactors, which treat the adatom alone, on a held slab, as a quantum harmonic oscillator. The prefactors haven't been checked against measurements, and an error of 0.1 eV in a barrier changes a rate 49-fold at 25 °C and 5.6-fold at 400 °C.", "hopping, in the easiest direction": {"prefactor": "3.7e12, 3.7e12, 3.7e12, 3.7e12 (from vibrations of 3.8, 4.7 and 4.9 THz at the site, and 4.1 and 5.6 THz across the saddle)", "r²SCAN+rVV10": "6.0e2, 5.6e4, 9.7e6, 1.7e8", "PBEsol": "4.6e3, 2.8e5, 3.1e7, 4.2e8", "RPBE": "2.5e4, 1.1e6, 8.2e7, 8.9e8", "fastest_over_slowest": "42, 20, 8.4, 5.2"}, "hopping, in any other direction": {"prefactor": "4.6e12, 4.5e12, 4.5e12, 4.5e12 (from vibrations of 3.8, 4.7 and 4.9 THz at the site, and 4.0 and 4.8 THz across the saddle)", "r²SCAN+rVV10": "1.2e-10, 4.1e-6, 6.1e-1, 4.5e2", "PBEsol": "2.0e-8, 2.5e-4, 1.1e1, 4.3e3", "RPBE": "1.4e-5, 4.5e-2, 4.6e2, 7.7e4", "fastest_over_slowest": "1.1e5, 1.1e4, 7.6e2, 1.7e2"}, "exchange with a surface atom": {"prefactor": "3.7e12, 3.7e12, 3.7e12, 3.7e12 (assumed to be that for hopping in the easiest direction, so these rates may be tenfold off or more)", "r²SCAN+rVV10": "1.6e4, 7.6e5, 6.3e7, 7.2e8", "PBEsol": "1.1e5, 3.5e6, 1.9e8, 1.7e9", "RPBE": "1.1e5, 3.5e6, 1.9e8, 1.7e9", "fastest_over_slowest": "6.7, 4.6, 3, 2.3"}}, "routes_in_r²SCAN+rVV10": {"barrier for hopping, in the easiest direction": "The route runs along the close-packed rows. On the corrected potential the route has 1 move, of 2.8 Å, and advances by (2.8, 0.0) Å.", "barrier for hopping, in any other direction": "The route runs across the close-packed rows. On the corrected potential the route has 1 move, of 4.0 Å, and advances by (0.0, -4.0) Å.", "barrier for exchange with a surface atom": "On the corrected potential the Al atom that is pushed out ends 4.7 Å from where the adatom was, across the close-packed rows."}, "sites_and_saddles_in_r²SCAN+rVV10": {"lowest site": {"place": "a hollow of the trough", "nearest_neighbours_A": "1 Al at 2.39, 4 Al at 2.48", "height_over_the_clean_slab's_outermost_atom_A": 0.87, "most_displaced_atom_of_the_slab": "Al, by 0.24 Å", "adatom's_Bader_charge_e": -1.72, "adatom's_Hirshfeld_moment_muB": 0.0, "change_in_the_work_function_eV": 0.09, "atoms_around_the_adatom_A": "Cu 0.00 0.00 0.00; Al 0.00 0.00 -2.39; Al -1.45 1.86 -0.78; Al 1.45 1.86 -0.78; Al 1.45 -1.86 -0.78; Al -1.45 -1.86 -0.78; Al -2.86 0.00 -2.26; Al 2.86 0.00 -2.27"}, "saddle of the hop in the easiest direction": {"energy_over_the_lowest_site_eV": 0.579, "place": "a long bridge, in the trough", "nearest_neighbours_A": "2 Al at 2.35, 2 Al at 2.50", "height_over_the_clean_slab's_outermost_atom_A": 0.8, "most_displaced_atom_of_the_slab": "Al, by 0.26 Å", "adatom's_Bader_charge_e": -1.48, "adatom's_Hirshfeld_moment_muB": 0.0, "change_in_the_work_function_eV": 0.03, "adatom's_rough_share_of_the_motion_along_the_path": 0.76, "atoms_around_the_adatom_A": "Cu 0.00 0.00 0.00; Al 0.00 -2.24 -0.71; Al 0.00 2.24 -0.71; Al 1.42 0.00 -2.05; Al -1.42 0.00 -2.05; Al 2.84 -2.02 -0.79; Al 2.84 2.03 -0.79; Al -2.85 -2.02 -0.79; Al -2.85 2.03 -0.79; Al 0.00 -2.00 -3.53; Al 0.00 2.01 -3.53"}, "saddle of the hop in another direction": {"energy_over_the_lowest_site_eV": 1.336, "place": "a short bridge, on a row", "nearest_neighbours_A": "2 Al at 2.33", "height_over_the_clean_slab's_outermost_atom_A": 1.88, "most_displaced_atom_of_the_slab": "Al, by 0.19 Å", "adatom's_Bader_charge_e": -0.85, "adatom's_Hirshfeld_moment_muB": 0.0, "change_in_the_work_function_eV": -0.02, "adatom's_rough_share_of_the_motion_along_the_path": 0.97, "atoms_around_the_adatom_A": "Cu 0.00 0.00 0.00; Al -1.55 0.01 -1.75; Al 1.55 0.01 -1.75; Al 0.00 -1.92 -3.12; Al 0.00 1.93 -3.12; Al -1.41 -3.95 -1.87; Al 1.41 -3.95 -1.87; Al -1.41 3.96 -1.87; Al 1.41 3.96 -1.87"}, "saddle of the exchange": {"energy_over_the_lowest_site_eV": 0.495, "nearest_neighbours_A": "1 Al at 2.38, 1 Al at 2.42, 1 Al at 2.52, 1 Al at 2.58, 1 Al at 2.63", "height_over_the_clean_slab's_outermost_atom_A": 0.44, "most_displaced_atom_of_the_slab": "Al, by 1.25 Å, with its neighbours 1 Cu at 2.42, 1 Al at 2.69, 1 Al at 2.75 Å", "adatom's_Bader_charge_e": -1.4, "adatom's_Hirshfeld_moment_muB": 0.0, "change_in_the_work_function_eV": 0.1, "adatom's_rough_share_of_the_motion_along_the_path": 0.43, "atoms_around_the_adatom_A": "Cu 0.00 0.00 0.00; Al 1.17 0.74 -1.94; Al -0.46 -2.37 0.22; Al -1.74 0.62 -1.71; Al -0.30 2.54 -0.37; Al 2.26 -1.26 -0.43; Al -3.09 -1.42 -0.40; Al -0.33 -1.32 -3.16; Al 2.54 2.65 -0.45; Al 1.10 -3.33 -1.83; Al -3.17 2.66 -0.43"}, "end of the exchange": {"nearest_neighbours_A": "1 Al at 2.53, 1 Al at 2.56, 2 Al at 2.60, 1 Al at 2.63, 1 Al at 2.66, 1 Al at 2.79, 1 Al at 2.80", "height_over_the_clean_slab's_outermost_atom_A": -0.29, "most_displaced_atom_of_the_slab": "Al, by 2.59 Å, with its neighbours 1 Al at 2.66, 1 Cu at 2.66, 1 Al at 2.68, 1 Al at 2.73, 1 Al at 2.78 Å", "place": "in the place of the atom that it pushed out", "adatom's_Hirshfeld_moment_muB": 0.0, "change_in_the_work_function_eV": 0.17, "atoms_around_the_adatom_A": "Cu 0.00 0.00 0.00; Al 0.02 0.10 -2.53; Al 1.41 -1.88 -1.00; Al -1.38 -1.89 -1.13; Al -1.39 2.02 -0.89; Al 1.38 2.03 -0.92; Al -1.16 -1.80 1.58; Al -2.76 -0.01 0.38; Al 2.78 0.07 0.29; Al -2.81 0.11 -2.49; Al 2.85 0.11 -2.51; Al 0.07 -3.85 0.41; Al 0.01 4.10 0.30"}}, "clean_surface": {"work_function_eV": {"r²SCAN+rVV10": 4.03, "PBEsol": 4.01, "RPBE": 3.91}}, "free_atom": {"moment_muB": {"r²SCAN+rVV10": 1.0, "PBEsol": 1.0, "RPBE": 1.0}}, "notes_on_the_results": {"doubts": ["The search met a structure in which the atom has gone beneath the surface, or displaced or reacted with its atoms, and which is 0.17 eV lower in r²SCAN+rVV10. So any barriers are those of a metastable adatom. In r²SCAN+rVV10 that structure is the exchange's end."]}, "run_times": ["r²SCAN+rVV10 relaxation of a bulk metal in the DFT code (1 atoms): 7 s on 8 vCPUs (AMD EPYC).", "r²SCAN+rVV10 relaxation of a clean slab (84 atoms): 137 s on 16 vCPUs (AMD EPYC).", "search for sites and paths on the learned potential PET-MAD-S v1.6.0 (85 atoms): 453 s on 8 vCPUs (AMD EPYC).", "r²SCAN+rVV10 single points that steer the search in the DFT code, 3 runs (85 atoms): 30 to 153 s each on 16 vCPUs (AMD EPYC 9755, Intel Xeon, Intel Xeon 6975P-C).", "search for sites and paths on the learned potential PET-OMAD-S v1.0.0, corrected to the DFT points so far, 2 runs (85 atoms): 272 to 336 s each on 8 vCPUs (AMD EPYC).", "r²SCAN+rVV10 points that settle a minimum, and its search for lower states, in the DFT code, 2 runs (85 atoms): 282 to 392 s each on 16 vCPUs (AMD EPYC 9755, Intel Xeon).", "r²SCAN+rVV10 points that settle a saddle, and its search for lower states, in the DFT code, 3 runs (85 atoms): 184 to 481 s each on 16 vCPUs (AMD EPYC, Intel Xeon).", "r²SCAN+rVV10 single point of a clean slab, with the search for lower states, in the DFT code (84 atoms): 140 s on 16 vCPUs (AMD EPYC).", "r²SCAN+rVV10 states of a free atom in the DFT code (1 atoms): 31 s on 8 vCPUs (AMD EPYC).", "r²SCAN+rVV10 single points for the adatom's vibrations in the DFT code, 3 runs (85 atoms): 125 to 336 s each on 16 vCPUs (Intel Xeon).", "PBEsol relaxation of a bulk metal in the DFT code (1 atoms): 5 s on 8 vCPUs (AMD EPYC).", "PBEsol relaxation of a clean slab, 2 runs (84 atoms): 12 to 55 s each on 16 vCPUs (AMD EPYC).", "PBEsol single point of a clean slab, with the search for lower states, in the DFT code (84 atoms): 99 s on 16 vCPUs (AMD EPYC).", "PBEsol states of a free atom in the DFT code (1 atoms): 11 s on 8 vCPUs (AMD EPYC).", "PBEsol points that settle a minimum, and its search for lower states, in the DFT code (85 atoms): 155 s on 16 vCPUs (Intel Xeon).", "PBEsol points that settle a saddle, and its search for lower states, in the DFT code, 3 runs (85 atoms): 136 to 151 s each on 16 vCPUs (AMD EPYC, AMD EPYC 9755, Intel Xeon).", "RPBE relaxation of a bulk metal in the DFT code (1 atoms): 6 s on 8 vCPUs (AMD EPYC).", "RPBE relaxation of a clean slab, 2 runs (84 atoms): 13 to 66 s each on 16 vCPUs (AMD EPYC).", "RPBE single point of a clean slab, with the search for lower states, in the DFT code (84 atoms): 122 s on 16 vCPUs (AMD EPYC).", "RPBE states of a free atom in the DFT code (1 atoms): 11 s on 8 vCPUs (AMD EPYC).", "RPBE points that settle a minimum, and its search for lower states, in the DFT code (85 atoms): 247 s on 16 vCPUs (Intel Xeon).", "RPBE points that settle a saddle, and its search for lower states, in the DFT code, 3 runs (85 atoms): 137 to 337 s each on 16 vCPUs (AMD EPYC, Intel Xeon)."]}